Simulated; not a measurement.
{"formula": "Pd2PtGa", "space_group": "P4/mmm", "property": "orbital make-up of the electronic states", "method": {"name": "r²SCAN, with Löwdin's projections of the states", "program": "our DFT code", "known_error": "In our tests on 61 crystals, our DFT code and VASP agreed within 0.05 eV on a centre and 1 point on a share nine times in ten, but another choice of orbitals often changes a share by 10 to 60% of itself, and typically moves a centre by 0.1 eV, or by 0.3 for an early metal's d and 0.7 for a metal's p."}, "notes": ["Our DFT code projects the states on free atoms' orbitals, made orthogonal by Löwdin's method, and our own script averages over energy, so counts and shares are approximate.", "A shell's centre is the mean energy of the middle 80% of its filled states, over all its element's atoms, and its marks are the means around their 10% and 90% points. Its count includes its share of the bonds, so a formally empty shell has one too.", "Energies are from the Fermi level, and states are counted down to −12 eV, or −17 for Ga 4s and Ga 4p. A shell may have gaps between its marks, so its centre is a mean and needn't be a level. Weight in a distant band can pull a mark far out, and the centre too.", "Densities of states are of both spins, and are converged to about 5%, except beside narrow peaks and in dips. Those at the Fermi level are averaged over about 0.1 eV, so beside a steep edge they take in its tail.", "The rest of the states lies in shells that aren't named, such as most elements' outer s, or in no orbital, as between the atoms. Most metals' empty p shells aren't projected on, so their neighbours' counts and shares take in part of that weight.", "These states are calculated without spin–orbit coupling, which would split Pt 5d."], "structure": {"cell": {"a": 3.876, "c": 3.924}, "sites": [["Pd", "2e", 0, 0.5, 0.5], ["Pt", "1a", 0, 0, 0], ["Ga", "1c", 0.5, 0.5, 0]], "relaxed_in": "r²SCAN", "starting_structure": "a calculated one from the Alexandria database"}, "values": {"filled_shells": {"Pd 4d": {"electrons_per_atom": 9.2, "centre_eV": -2.84, "lower_mark_eV": -5.0, "upper_mark_eV": -0.9}, "Pt 5d": {"electrons_per_atom": 9.0, "centre_eV": -3.04, "lower_mark_eV": -5.1, "upper_mark_eV": -0.8}, "Ga 4s": {"electrons_per_atom": 1.2, "centre_eV": -6.54, "lower_mark_eV": -8.8, "upper_mark_eV": -0.5}, "Ga 4p": {"electrons_per_atom": 2.0, "centre_eV": -4.19, "lower_mark_eV": -6.5, "upper_mark_eV": -1.4}}, "states_at_the_fermi_level_per_eV_per_atom": 0.9, "mean_states_per_eV_per_atom_in_ranges_from_the_fermi_level": {"−1.5 to 0 eV": 1.14, "−0.3 to 0 eV": 1.01, "0 to 0.3 eV": 0.63, "0 to 1.5 eV": 0.25}, "shares_at_the_fermi_level_percent": {"Pd 4d": 55, "Pt 5d": 26, "Ga 4s": 6, "Ga 4p": 4, "the rest": 9}, "states_at_the_fermi_level_per_eV_per_atom_of_its_element": {"Pd 4d": 0.98, "Pt 5d": 0.95, "Ga 4s": 0.22, "Ga 4p": 0.14}}, "ground_state": {"method": "r²SCAN", "program": "our DFT code", "energy_above_hull_meV_per_atom": 47, "magnetic_order": "none"}, "notes_on_the_results": {"notes": ["Within 1.5 eV of the Fermi level the density of states, per eV and atom and averaged over about 0.1 eV, is highest (1.90) at the lower end of that range. Within 1.5 eV of the Fermi level it is lowest (0.067) at +0.80 eV.", "The remaining notes are on the crystal's structure and ground state.", "Another structure of this formula, one from Alexandria in space group Fmmm, lies 39 meV per atom below the crystal."]}, "run_times": {"this_property": ["Our DFT code, r²SCAN single point with density of states (4 atoms, 9×9×9 k-mesh, 17×17×17 k-mesh for the density of states): 43 s on 4 vCPUs (Intel Xeon)."]}}